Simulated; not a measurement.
{"defect": "a vacancy of Si", "passivant": "2 H", "place": "3.0 Å into the Si from interface 1, the upper (001) face of Si under SiO₂", "stack": "HfO₂/SiO₂ on Si(001)", "series": ["H at one Si vacancy (at Si77, a vacancy of Si) in a stack of HfO₂/SiO₂ on Si(001), by the number of passivating atoms", "2 H, at the vacancy that Si77 leaves in a stack of HfO₂/SiO₂ on Si(001), and in stacks of the same bonding, by the channel's share of Ge"], "model": "The clean cell has 289 atoms and is 10.9 × 10.9 Å in the plane. It repeats 16 Å of Si, 6 Å of amorphous SiO₂, 10 Å of amorphous HfO₂ and 6 Å of amorphous SiO₂, with no vacuum. The cell is a periodic stack of 16 Å of Si(001), at its own r²SCAN lattice in the plane, and 10 Å of amorphous HfO₂, of about 9.5 g/cm³, with 6 Å of amorphous SiO₂ between them on each side. The channel's two faces have 24 Si–O and 4 Si–H bonds, and 2 Si–Si between their own atoms. The film has just enough oxygen to close every shell. The learned potentials NEP89 and PET-MAD melted the film and cooled it over about 160 ps, with restraints that kept the faces' chosen bonds, the layers and a small dipole, and kept it from crystallising. It was chosen from several such quenches for a clean gap and a weak field in the channel, in r²SCAN. r²SCAN made and undid 24 defects in it, to let it settle, and relaxed its atoms and its period. A real interface has many local structures, and this is only one model.", "method": "Plane-wave PAW DFT in our DFT code, with waves that fade out about a cutoff of 510 eV and end at 561, the one k-point (¼, ¼, ¼) and 0.01 eV of Gaussian smearing. The meta-GGA r²SCAN and the screened hybrid HSE06 each relaxed all the atoms, at a fixed lattice. The learned potential PET-MAD, which knows no charge, relaxed 68 starts of the bare defect and 52 with the passivant, and proposed their forms. Rough neutral single points, and then the relaxed states' orbitals, suggested which charges could be stable with the Fermi level between about -0.3 and 1.4 eV on HSE06's scale below. No charge past ±4 was tried, nor past ±2 in a cell that differs from the clean one only by an O atom or an added H. r²SCAN relaxed the likeliest forms, and any that were built by rule, with the charge +2, +1, 0, −1, −2, −3 or −4 when bare and +2, +1, 0, −1, −2 or −3 with the passivant. In each charge that the bare defect or the passivated one held, it also relaxed any new form among the lowest two that another learned potential found from those forms and 32 or more distortions. For the bare and the passivated defect that search had two rounds, whose starts and forms are counted together, repeats included. The second had more and other distortions, and handed up to twice as many forms to r²SCAN. In the end each charge's Gaussian was moved across the layers from the defect's centre, by its fitted dipole over that charge and by 4 Å at most. The dipole was fitted again there, and that correction is the one used unless it gave a lower energy. The forms were then ranked again. HSE06 relaxed the lowest of them, and further starts. Each charge's lowest state was then solved again with a free spin and a search for lower electronic states. A charge counts only if it stays at the defect, and its periodic images are removed by this study's own solution of Komsa and Pasquarello's model for layered dielectrics. The single points are only of the charges that HSE06 holds. So small a cell can't show a shallow level. A layer's band edges are calculated apart, in the same functional on a k-mesh, and lined up by the potential at its inner atoms. They are the bulk material's, and lack a thin layer's confinement, though a monolayer's are those of the lone sheet. A crystal's have r²SCAN's shift from spin–orbit coupling, which nothing else has, and a glass's lie in the tails of its bands. No energy has vibrations or temperature.", "known_errors": "Against 10 measured activation energies of H₂'s reaction with dangling bonds and of the H's loss, with zero-point terms, HSE06 was 0.35 eV off on average (16% of their size). That missed our marks, but beat predicting no change between like cases. The others' mean misses were: HISS 0.36 eV (17%), r²SCAN 0.39 eV (18%). At the Si and Ge of a channel, its barriers counted from H₂ in the gas were on average 0.33 eV too low (21%), and its energies to free an H atom 0.48 eV too high (18%). Some of the measured barriers count from H₂ dissolved in the oxide, which could move that first error by 0.1 eV (6%) either way. Those are all in Si, SiGe, SiC or SiO₂, and no other material's, passivant's or step's energy was checked. r²SCAN's anharmonic X–H stretches were on average 2.6% from 12 measured ones, some of them on free surfaces. That failed our check, as it did no better between like cases than predicting no change. Against 10 measured levels of dangling bonds at Si and SiC under SiO₂, HSE06 was 0.58 eV off on average (28% of the gap). That failed our check, as it did no better between like cases than predicting no change. On Si its +1/0 levels were on average 0.31 eV too low (28%), and its 0/−1 levels 0.13 eV too high (12%). On SiC those of a C adatom over a second-layer C, which may not be the measured centre, were 2.01 eV too high (62%). Against 46 measured levels of main-group defects in bulk crystals, placed in the middle of such stacks' channels, HSE06 gave a value for 43, and was 0.13 eV off on average (7% of the gap). That missed our marks, but beat predicting no change between like cases. Against 24 measured levels of transition metals placed likewise, HSE06 was 0.18 eV off on average (13% of the gap). That passed our check. Against 9 measured levels in insulators, which are less surely assigned, HSE06 gave a value for 7, and was 0.54 eV off on average (8% of the insulator's calculated gap), mostly too low. That missed our marks, but beat predicting no change between like cases. Against 36 measured valence offsets at insulators, HSE06 was 0.73 eV off on average (36% of their size), mostly too low. That missed our marks, but beat predicting no change between like cases. HSE06's isotropic hyperfine couplings were a median of 22% from 9 measured ones. That missed our marks, but beat predicting no change between like cases. This stack's HSE06 barrier for holes from Si into amorphous SiO₂, as a mean over its interfaces, is 0.61 eV (14%) under the median of 4 laboratories' measurements. This stack's HSE06 barrier for holes from amorphous HfO₂ into amorphous SiO₂, as a mean over its interfaces, is 0.54 eV (53%) under the median of 2 laboratories' measurements. This stack's HSE06 barrier for electrons from the valence edge of Si into amorphous SiO₂, as a mean over its interfaces, is 0.63 eV (15%) under the median of 2 laboratories' measurements. A 4×4 k-mesh moved r²SCAN's formation energies of seven defects by up to 0.03 eV (about 1%) in a stack on Si that is 12 Å wide, and a Si vacancy's by 0.18 eV (about 5%) in one of 11 Å. The search for forms had one round unless the method says two, and it can miss a lower one, above all in a glass. After one round, a harder search put some charge over 0.1 eV lower in r²SCAN in 18 of 70 random defects, by 0.55 eV on average (19% of those formation energies) and up to 1.3. After two, a third round did so in 8 of 50 others, by 0.47 eV on average (23% of those formation energies) and up to 1.0. A state with fewer than two unpaired electrons had our DFT code's light search for lower electronic states, and its standard one lowered none of 180 such states. In 139 defects, VASP's r²SCAN levels on the same structures differed by 0.02 eV on average (0.8% of the first layer's HSE06 gap). In 73 cases drawn at random, a wider search from another seed found a passivated form over 0.1 eV lower in r²SCAN for 21, by up to 3.44 eV (74% of its binding energy). In 69 cases, VASP's r²SCAN binding energy on the same structures differed by 0.03 eV on average (0.5%).", "notes": ["The lone interstitial: In HSE06's charge +1 it brings the new bonds Si47–H290 and Si52–H290. In HSE06's charge −1 it brings the new bond Si52–H290.", "Bare: In r²SCAN charge +1 lies 0.46 eV lower, by its relaxation alone, once the defect has moved to a site nearby, which isn't counted here.", "Bare: In r²SCAN charge 0 lies 0.45 eV lower, by its relaxation alone, once the defect has moved to a site nearby, which isn't counted here.", "Bare: In r²SCAN charge −1 lies 0.13 eV lower, by its relaxation alone, once the defect has moved to a site nearby, which isn't counted here.", "With the passivant: At a level outside the gap of Si, one of the two charges would in time give its carrier to those bands. It stays at the defect here, since this thin cell's gap is wider or its own atoms hold it.", "With the passivant: In r²SCAN charge −2 has another spin than in HSE06.", "Bare: In a separate study of the same states, a cell of twice the area moved HSE06's level +1/0 by -0.19 eV (17% of the gap) and 0/−1 by +0.15 eV (13% of the gap). So the levels aren't converged to better than that."], "conventions": "Edges, levels and orbitals count from each functional's own valence edge of Si, where that layer comes nearest to the bare defect, though a lone interstitial inside that layer counts from the edge at its own place. A built-in field makes that edge vary with depth, which moves any energy that changes the charge. A binding energy is what it takes to remove the passivant, and a reaction energy is negative where passivation gives energy off. An energy at an edge or at mid-gap has the Fermi level there in Si, and each defect in its lowest held charge. Atoms keep their numbers in the clean stack, added ones follow those, and z runs across the layers. Each near atom is at its periodic image nearest the defect, so a bond may cross the cell's edge. An IAO charge is an atom's charge in our DFT code's intrinsic atomic orbitals.", "band_edges_eV": {"HSE06": {"Si": {"valence": 0.0, "conduction": 1.13}, "amorphous SiO₂": {"valence": -3.96, "conduction": 3.51}, "amorphous HfO₂": {"valence": -3.2, "conduction": 2.35}}, "HISS": {"Si": {"valence": 0.0, "conduction": 1.41}, "amorphous SiO₂": {"valence": -4.45, "conduction": 4.09}, "amorphous HfO₂": {"valence": -3.63, "conduction": 2.72}}, "TASK": {"Si": {"valence": 0.0, "conduction": 1.0}, "amorphous SiO₂": {"valence": -3.74, "conduction": 4.76}, "amorphous HfO₂": {"valence": -2.94, "conduction": 2.38}}, "r²SCAN": {"Si": {"valence": 0.0, "conduction": 0.76}, "amorphous SiO₂": {"valence": -3.36, "conduction": 3.0}, "amorphous HfO₂": {"valence": -2.68, "conduction": 1.76}}, "G₀W₀ from HSE06, in the bulk crystal, on HSE06's scale, with no like correction to the defect's levels": {"known_error": "G₀W₀'s edges aren't shown to be better than the hybrids'. It has no vertex terms or vibrations, its gap of Si is 1.41 eV, or 26% over the 1.12 measured at room temperature, and a start from r²SCAN made seven crystals' gaps 6 to 15% narrower.", "Si": {"valence": -0.55, "conduction": 0.86}}}, "binding_energy_eV": {"against 2 free H atoms": {"with both in charge +1": {"HSE06": 6.19, "HISS": 6.47, "r²SCAN": 6.28}, "with both in charge 0": {"HSE06": 6.35, "HISS": 6.7, "r²SCAN": 6.53}, "with both in charge −1": {"HSE06": 6.0, "HISS": 6.29, "r²SCAN": 6.12}, "with both in charge −2": {"HSE06": 5.55, "HISS": 5.96, "r²SCAN": 5.72}, "at the valence edge": {"HSE06": 6.27, "HISS": 6.47, "r²SCAN": 6.51}, "at mid-gap": {"HSE06": 6.35, "HISS": 6.7, "r²SCAN": 6.51}, "at the conduction edge": {"HSE06": 5.84, "HISS": 6.29, "r²SCAN": 6.07}}, "against 2 separate atoms of interstitial H, as found at one place 6.5 Å into the Si": {"at the valence edge, where HSE06 gives that the charge +1": {"HSE06": 3.4, "r²SCAN": 3.88}, "at mid-gap, where HSE06 gives that the charge +1": {"HSE06": 4.61, "r²SCAN": 4.64}, "at the conduction edge, where HSE06 gives that the charge −1": {"HSE06": 3.87, "r²SCAN": 4.18}}}, "reaction_energy_at_mid-gap_eV": {"exchanging atoms with H₂ molecules": {"HSE06": -1.82, "HISS": -2.18, "r²SCAN": -1.84}}, "effect on the gap of Si": {"bare, it has a deep level in the gap; with the passivant, it has a deep level in the gap": ["HSE06", "HISS", "TASK"], "bare, it has a deep level in the gap; with the passivant, it is neutral across the gap": ["r²SCAN"]}, "lowest_held_charges_as_the_Fermi_level_rises_through_that_gap": {"bare": {"HSE06": ["+1", "0", "−1", "−2"], "HISS": ["+1", "0", "−1"], "TASK": ["0", "−1", "−2"], "r²SCAN": ["+1", "0", "−1", "−2"]}, "passivated": {"HSE06": ["0", "−1"], "HISS": ["+1", "0", "−1"], "TASK": ["0", "−1"], "r²SCAN": ["0"]}}, "charge_transition_levels_eV": {"bare": {"−1/−2": {"HSE06": 0.96, "HISS": 1.44, "TASK": 0.71, "r²SCAN": 0.7}}, "passivated": {"+2/+1": {"HSE06": -0.32, "HISS": -0.28}, "+1/0": {"HSE06": -0.08, "HISS": 0.16, "TASK": -0.32, "r²SCAN": -0.23}, "0/−1": {"HSE06": 0.98, "HISS": 1.16, "TASK": 0.92, "r²SCAN": 0.77}, "−1/−2": {"HSE06": 1.41, "HISS": 1.77, "TASK": 1.42}}}, "agreement_of_the_functionals": {"spread_of_the_binding_energy_at_mid-gap": "0.35 eV, or 6% of HSE06's binding energy", "all_give_the_reaction_with_the_elements_one_sign": true}, "bare_at_mid-gap_in_HSE06": [{"charge": "0", "net_spin_moment_mu_B": 0, "atoms": [{"atom": "Si69", "bonds_angstrom": {"Si61": 2.363, "Si78": 2.389, "Si62": 2.548}, "bond_angles_degrees": [95.6, 102.5, 109.7], "iao_charge": 0.02, "iao_charge_in_the_clean_stack": 0.0}, {"atom": "Si82", "bonds_angstrom": {"Si74": 2.355, "Si93": 2.387, "Si90": 2.524}, "bond_angles_degrees": [92.3, 96.0, 98.5], "iao_charge": -0.14, "iao_charge_in_the_clean_stack": -0.1}, {"atom": "Si85", "bonds_angstrom": {"Si80": 2.373, "Si95": 2.409, "Si94": 2.531}, "bond_angles_degrees": [91.3, 100.0, 101.4], "iao_charge": -0.22, "iao_charge_in_the_clean_stack": -0.18}, {"atom": "Si66", "bonds_angstrom": {"Si63": 2.354, "Si76": 2.376, "Si58": 2.55}, "bond_angles_degrees": [96.9, 100.5, 109.4], "iao_charge": 0.03, "iao_charge_in_the_clean_stack": 0.01}], "distances_across_the_defect_angstrom": {"Si69–Si82": 2.84, "Si85–Si66": 2.88, "Si69–Si85": 3.51, "Si82–Si66": 3.54, "Si82–Si85": 3.54, "Si69–Si66": 3.64}, "largest_move_of_a_host_atom_angstrom": {"within 5 Å": 0.55, "beyond": 0.29}, "localised_orbitals": [{"eV": 1.09, "spin": "both", "filling": 0.0, "share_on_the_near_atoms": 0.67, "largest_shares": {"Si66": 0.17, "Si85": 0.16, "Si58": 0.06, "Si82": 0.04}}, {"eV": 1.23, "spin": "both", "filling": 0.0, "share_on_the_near_atoms": 0.64, "largest_shares": {"Si69": 0.17, "Si82": 0.13, "Si62": 0.07, "Si66": 0.05}}], "included_correction_for_periodic_images_eV": 0.0}], "passivated_in_HSE06": [{"charge": "+2", "net_spin_moment_mu_B": 0, "atoms": [{"atom": "H290", "bonds_angstrom": {"Si82": 1.493}, "iao_charge": -0.1}, {"atom": "H291", "bonds_angstrom": {"Si85": 1.489}, "iao_charge": -0.1}, {"atom": "Si69", "bonds_angstrom": {"Si61": 2.311, "Si62": 2.341, "Si78": 2.341}, "bond_angles_degrees": [113.7, 118.1, 120.8], "iao_charge": 0.19, "iao_charge_in_the_clean_stack": 0.0}, {"atom": "Si82", "bonds_angstrom": {"H290": 1.493, "Si74": 2.334, "Si93": 2.345, "Si90": 2.354}, "bond_angles_degrees": [102.2, 102.6, 105.1, 112.5, 113.4, 118.7], "iao_charge": 0.01, "iao_charge_in_the_clean_stack": -0.1}, {"atom": "Si85", "bonds_angstrom": {"H291": 1.489, "Si80": 2.347, "Si94": 2.363, "Si95": 2.37}, "bond_angles_degrees": [102.6, 103.7, 105.6, 112.9, 113.1, 117.1], "iao_charge": -0.09, "iao_charge_in_the_clean_stack": -0.18}, {"atom": "Si66", "bonds_angstrom": {"Si63": 2.302, "Si76": 2.324, "Si58": 2.333}, "bond_angles_degrees": [116.3, 118.0, 119.1], "iao_charge": 0.19, "iao_charge_in_the_clean_stack": 0.01}], "distances_across_the_defect_angstrom": {"Si82–Si85": 4.18, "Si69–Si82": 4.19, "Si69–Si85": 4.36, "Si85–Si66": 4.37, "Si82–Si66": 4.41, "Si69–Si66": 4.59}, "new_bonds_angstrom": {"Si82–H290": 1.49, "Si85–H291": 1.49}, "largest_move_of_a_host_atom_angstrom": {"within 5 Å": 0.5, "beyond": 0.07}, "localised_orbitals": [{"eV": -0.22, "spin": "down", "filling": 0.0, "share_on_the_near_atoms": 0.55, "largest_shares": {"Si66": 0.17, "Si69": 0.17, "Si47": 0.03, "H290": 0.03}}, {"eV": -0.11, "spin": "up", "filling": 0.0, "share_on_the_near_atoms": 0.62, "largest_shares": {"Si66": 0.2, "Si69": 0.2, "H290": 0.03, "H291": 0.03}}, {"eV": 0.44, "spin": "down", "filling": 0.0, "share_on_the_near_atoms": 0.61, "largest_shares": {"Si69": 0.2, "Si66": 0.2, "Si75": 0.03, "Si67": 0.03}}], "included_correction_for_periodic_images_eV": -0.3}, {"charge": "+1", "net_spin_moment_mu_B": 1, "atoms": [{"atom": "H290", "bonds_angstrom": {"Si82": 1.485}, "iao_charge": -0.09}, {"atom": "H291", "bonds_angstrom": {"Si85": 1.484}, "iao_charge": -0.09}, {"atom": "Si69", "bonds_angstrom": {"Si61": 2.318, "Si62": 2.34, "Si78": 2.355}, "bond_angles_degrees": [112.6, 115.3, 118.2], "iao_charge": 0.09, "iao_charge_in_the_clean_stack": 0.0}, {"atom": "Si82", "bonds_angstrom": {"H290": 1.485, "Si74": 2.339, "Si93": 2.342, "Si90": 2.348}, "bond_angles_degrees": [102.2, 102.5, 106.9, 111.6, 114.7, 117.0], "iao_charge": 0.01, "iao_charge_in_the_clean_stack": -0.1}, {"atom": "Si85", "bonds_angstrom": {"H291": 1.484, "Si80": 2.348, "Si94": 2.357, "Si95": 2.366}, "bond_angles_degrees": [102.8, 105.2, 105.7, 111.7, 112.0, 117.9], "iao_charge": -0.09, "iao_charge_in_the_clean_stack": -0.18}, {"atom": "Si66", "bonds_angstrom": {"Si63": 2.314, "Si58": 2.338, "Si76": 2.343}, "bond_angles_degrees": [113.8, 114.1, 115.2], "iao_charge": 0.05, "iao_charge_in_the_clean_stack": 0.01}], "distances_across_the_defect_angstrom": {"Si69–Si82": 4.12, "Si82–Si85": 4.22, "Si85–Si66": 4.23, "Si69–Si66": 4.25, "Si69–Si85": 4.27, "Si82–Si66": 4.27}, "new_bonds_angstrom": {"Si82–H290": 1.49, "Si85–H291": 1.48}, "largest_move_of_a_host_atom_angstrom": {"within 5 Å": 0.28, "beyond": 0.08}, "hirshfeld_spins": {"Si66": 0.36, "Si69": 0.26}, "hyperfine_couplings_MHz": [{"atom": "Si66", "isotope": "Si-29", "isotropic": -110.7, "principal_values": [-201.4, -65.5, -65.3]}, {"atom": "Si69", "isotope": "Si-29", "isotropic": -72.1, "principal_values": [-138.0, -39.6, -38.7]}, {"atom": "Si52", "isotope": "Si-29", "isotropic": -20.7, "principal_values": [-26.7, -18.0, -17.3]}, {"atom": "Si85", "isotope": "Si-29", "isotropic": -17.2, "principal_values": [-21.5, -15.8, -14.3]}], "localised_orbitals": [{"eV": -0.53, "spin": "up", "filling": 1.0, "share_on_the_near_atoms": 0.53, "largest_shares": {"Si66": 0.18, "Si69": 0.12, "Si52": 0.03, "Si63": 0.03}}, {"eV": 0.36, "spin": "down", "filling": 0.0, "share_on_the_near_atoms": 0.67, "largest_shares": {"Si69": 0.23, "Si66": 0.19, "H290": 0.04, "H291": 0.04}}, {"eV": 0.4, "spin": "up", "filling": 0.0, "share_on_the_near_atoms": 0.61, "largest_shares": {"Si69": 0.23, "Si66": 0.16, "Si78": 0.04, "Si72": 0.04}}, {"eV": 1.09, "spin": "down", "filling": 0.0, "share_on_the_near_atoms": 0.65, "largest_shares": {"Si66": 0.23, "Si69": 0.18}}], "included_correction_for_periodic_images_eV": -0.07}, {"charge": "0", "net_spin_moment_mu_B": 0, "atoms": [{"atom": "H290", "bonds_angstrom": {"Si85": 1.48}, "iao_charge": -0.08}, {"atom": "H291", "bonds_angstrom": {"Si82": 1.48}, "iao_charge": -0.09}, {"atom": "Si69", "bonds_angstrom": {"Si61": 2.346, "Si62": 2.361, "Si78": 2.483}, "bond_angles_degrees": [103.0, 105.9, 107.4], "iao_charge": -0.01, "iao_charge_in_the_clean_stack": 0.0}, {"atom": "Si82", "bonds_angstrom": {"H291": 1.48, "Si93": 2.338, "Si90": 2.339, "Si74": 2.346}, "bond_angles_degrees": [102.3, 102.6, 109.7, 110.2, 112.9, 118.1], "iao_charge": 0.01, "iao_charge_in_the_clean_stack": -0.1}, {"atom": "Si85", "bonds_angstrom": {"H290": 1.48, "Si94": 2.348, "Si80": 2.351, "Si95": 2.357}, "bond_angles_degrees": [103.1, 106.0, 107.9, 108.8, 109.2, 121.0], "iao_charge": -0.09, "iao_charge_in_the_clean_stack": -0.18}, {"atom": "Si66", "bonds_angstrom": {"Si63": 2.342, "Si58": 2.361, "Si76": 2.46}, "bond_angles_degrees": [101.9, 103.3, 108.3], "iao_charge": -0.03, "iao_charge_in_the_clean_stack": 0.01}], "distances_across_the_defect_angstrom": {"Si69–Si66": 3.22, "Si69–Si82": 3.92, "Si85–Si66": 4.03, "Si69–Si85": 4.03, "Si82–Si66": 4.05, "Si82–Si85": 4.33}, "new_bonds_angstrom": {"Si82–H291": 1.48, "Si85–H290": 1.48}, "largest_move_of_a_host_atom_angstrom": {"within 5 Å": 0.34, "beyond": 0.13}, "localised_orbitals": [{"eV": 1.12, "spin": "both", "filling": 0.0, "share_on_the_near_atoms": 0.67, "largest_shares": {"Si69": 0.2, "Si66": 0.19, "Si76": 0.06, "Si78": 0.06}}], "included_correction_for_periodic_images_eV": 0.0, "near_atoms_angstrom": {"H290": [0.51, 0.69, 0.24], "H291": [-0.44, -0.77, 0.3], "Si85": [1.42, 1.61, 0.96], "Si82": [-1.56, -1.53, 0.89], "Si69": [1.03, -1.08, -2.02], "Si66": [-1.22, 1.22, -2.06], "Si78": [2.4, -2.53, -0.54], "Si90": [-3.18, -0.17, 1.88], "Si94": [3.09, 0.35, 2.03], "Si76": [-2.63, 2.68, -0.67], "Si95": [0.14, 3.19, 2.15], "Si74": [-2.78, -2.61, -0.8], "Si80": [2.63, 2.84, -0.64], "Si93": [-0.71, -3.33, 2.13], "O105": [2.51, -0.45, 3.34], "Si62": [2.56, 0.08, -3.39], "Si61": [-0.09, -2.62, -3.38], "Si87": [1.22, -4.03, 0.93], "Si63": [-0.08, 2.77, -3.39], "Si58": [-2.78, 0.09, -3.42], "H104": [-0.44, -2.97, 3.55]}}, {"charge": "−1", "net_spin_moment_mu_B": 1, "atoms": [{"atom": "H290", "bonds_angstrom": {"Si82": 1.479}, "iao_charge": -0.07}, {"atom": "H291", "bonds_angstrom": {"Si85": 1.479}, "iao_charge": -0.06}, {"atom": "Si69", "bonds_angstrom": {"Si61": 2.343, "Si62": 2.357, "Si78": 2.409}, "bond_angles_degrees": [104.4, 104.5, 107.4], "iao_charge": -0.14, "iao_charge_in_the_clean_stack": 0.0}, {"atom": "Si82", "bonds_angstrom": {"H290": 1.479, "Si90": 2.335, "Si93": 2.341, "Si74": 2.345}, "bond_angles_degrees": [102.0, 102.3, 109.8, 110.0, 113.8, 117.8], "iao_charge": 0.02, "iao_charge_in_the_clean_stack": -0.1}, {"atom": "Si85", "bonds_angstrom": {"H291": 1.479, "Si94": 2.346, "Si80": 2.349, "Si95": 2.357}, "bond_angles_degrees": [102.9, 105.8, 107.3, 109.5, 109.8, 120.5], "iao_charge": -0.09, "iao_charge_in_the_clean_stack": -0.18}, {"atom": "Si66", "bonds_angstrom": {"Si63": 2.345, "Si58": 2.362, "Si76": 2.395}, "bond_angles_degrees": [102.4, 104.1, 104.3], "iao_charge": -0.17, "iao_charge_in_the_clean_stack": 0.01}], "distances_across_the_defect_angstrom": {"Si69–Si66": 3.42, "Si69–Si82": 3.87, "Si85–Si66": 3.95, "Si82–Si66": 3.96, "Si69–Si85": 3.98, "Si82–Si85": 4.28}, "new_bonds_angstrom": {"Si82–H290": 1.48, "Si85–H291": 1.48}, "largest_move_of_a_host_atom_angstrom": {"within 5 Å": 0.25, "beyond": 0.1}, "hirshfeld_spins": {"Si69": 0.28, "Si66": 0.22, "Si78": 0.06, "Si76": 0.06}, "hyperfine_couplings_MHz": [{"atom": "Si69", "isotope": "Si-29", "isotropic": -413.7, "principal_values": [-480.1, -382.0, -379.1]}, {"atom": "Si66", "isotope": "Si-29", "isotropic": -367.2, "principal_values": [-415.6, -344.7, -341.4]}, {"atom": "Si76", "isotope": "Si-29", "isotropic": -38.9, "principal_values": [-51.7, -33.1, -31.8]}, {"atom": "Si78", "isotope": "Si-29", "isotropic": -26.2, "principal_values": [-39.2, -20.3, -19.2]}], "localised_orbitals": [{"eV": -0.2, "spin": "up", "filling": 1.0, "share_on_the_near_atoms": 0.45, "largest_shares": {"Si69": 0.11, "Si66": 0.1, "Si62": 0.03, "Si58": 0.03}}, {"eV": 0.14, "spin": "down", "filling": 1.0, "share_on_the_near_atoms": 0.63, "largest_shares": {"Si66": 0.2, "Si69": 0.15, "Si63": 0.04, "Si58": 0.04}}, {"eV": 0.87, "spin": "up", "filling": 1.0, "share_on_the_near_atoms": 0.67, "largest_shares": {"Si69": 0.2, "Si66": 0.19, "Si76": 0.06, "Si78": 0.05}}, {"eV": 1.72, "spin": "down", "filling": 0.0, "share_on_the_near_atoms": 0.57, "largest_shares": {"Si69": 0.17, "Si66": 0.14, "Si78": 0.05, "Si76": 0.04}}], "included_correction_for_periodic_images_eV": -0.05}, {"charge": "−2", "net_spin_moment_mu_B": 0, "atoms": [{"atom": "H290", "bonds_angstrom": {"Si85": 1.503}, "iao_charge": -0.05}, {"atom": "H291", "bonds_angstrom": {"Si66": 1.483}, "iao_charge": -0.06}, {"atom": "Si69", "bonds_angstrom": {"Si61": 2.355, "Si62": 2.372, "Si78": 2.378}, "bond_angles_degrees": [98.5, 102.3, 104.9], "iao_charge": -0.27, "iao_charge_in_the_clean_stack": 0.0}, {"atom": "Si82", "bonds_angstrom": {"Si90": 2.337, "Si74": 2.354, "Si93": 2.369}, "bond_angles_degrees": [93.3, 93.8, 104.4], "iao_charge": -0.33, "iao_charge_in_the_clean_stack": -0.1}, {"atom": "Si85", "bonds_angstrom": {"H290": 1.503, "Si94": 2.346, "Si80": 2.358, "Si95": 2.358}, "bond_angles_degrees": [101.3, 104.1, 105.8, 108.4, 118.2, 119.7], "iao_charge": -0.1, "iao_charge_in_the_clean_stack": -0.18}, {"atom": "Si66", "bonds_angstrom": {"H291": 1.483, "Si76": 2.338, "Si63": 2.339, "Si58": 2.36}, "bond_angles_degrees": [105.4, 105.7, 109.2, 110.8, 112.1, 113.3], "iao_charge": 0.11, "iao_charge_in_the_clean_stack": 0.01}], "distances_across_the_defect_angstrom": {"Si69–Si82": 3.42, "Si69–Si66": 3.78, "Si69–Si85": 3.81, "Si82–Si85": 3.85, "Si82–Si66": 3.89, "Si85–Si66": 4.13}, "new_bonds_angstrom": {"Si66–H291": 1.48, "Si85–H290": 1.5}, "largest_move_of_a_host_atom_angstrom": {"within 5 Å": 0.28, "beyond": 0.08}, "localised_orbitals": [{"eV": 0.49, "spin": "both", "filling": 1.0, "share_on_the_near_atoms": 0.62, "largest_shares": {"Si82": 0.2, "Si69": 0.09, "H290": 0.05, "H291": 0.04}}, {"eV": 1.2, "spin": "both", "filling": 1.0, "share_on_the_near_atoms": 0.67, "largest_shares": {"Si69": 0.23, "Si82": 0.12, "Si62": 0.06, "Si90": 0.04}}], "included_correction_for_periodic_images_eV": -0.24}], "hydrogen's_vibrations_in_r²SCAN": {"charge": "0", "stretches_with_only_that_bond's_atoms_moving_per_cm": [{"bond": "Si82–H291", "length_angstrom": 1.479, "with_H": {"harmonic": 2220, "anharmonic_fundamental": 2137}, "with_D": {"harmonic": 1597, "anharmonic_fundamental": 1555}}], "harmonic_modes_of_its_H_with_all_other_atoms_held_per_cm": [496, 577, 589, 610, 2185, 2196], "their_zero_point_energy_eV": {"H": 0.412, "D": 0.292}}, "higher_forms_with_the_passivant": {"charge +1": {"r²SCAN": [{"eV_higher": 0.09, "net_spin_moment_mu_B": 1, "new_bonds_angstrom": {"Si66–H291": 1.5, "Si85–H290": 1.49}}, {"eV_higher": 0.13, "net_spin_moment_mu_B": 1, "new_bonds_angstrom": {"Si66–H291": 1.5, "Si82–H290": 1.5}}]}, "charge 0": {"r²SCAN": [{"eV_higher": 0.03, "net_spin_moment_mu_B": 0, "new_bonds_angstrom": {"Si66–H291": 1.48, "Si85–H290": 1.49}}, {"eV_higher": 0.33, "net_spin_moment_mu_B": 0, "new_bonds_angstrom": {"Si69–H290": 1.48, "Si82–H291": 1.49}}, {"eV_higher": 0.36, "net_spin_moment_mu_B": 0, "new_bonds_angstrom": {"Si66–H291": 1.48, "Si82–H290": 1.49}}, {"eV_higher": 0.48, "net_spin_moment_mu_B": 0, "new_bonds_angstrom": {"Si69–H290": 1.48, "Si85–H291": 1.49}}, {"eV_higher": 0.56, "net_spin_moment_mu_B": 0, "new_bonds_angstrom": {"Si66–H291": 1.48, "Si69–H290": 1.47}}]}, "charge −1": {"r²SCAN": [{"eV_higher": 0.13, "net_spin_moment_mu_B": 1, "new_bonds_angstrom": {"Si66–H291": 1.48, "Si82–H290": 1.5}}, {"eV_higher": 0.18, "net_spin_moment_mu_B": 1, "new_bonds_angstrom": {"Si69–H291": 1.48, "Si85–H290": 1.5}}]}, "charge −2": {"HSE06": [{"eV_higher": 0.13, "net_spin_moment_mu_B": 0, "new_bonds_angstrom": {"Si82–H290": 1.48, "Si85–H291": 1.48}}], "r²SCAN": [{"eV_higher": 0.0, "net_spin_moment_mu_B": 0, "new_bonds_angstrom": {"Si66–H291": 1.48, "Si85–H290": 1.5}}, {"eV_higher": 0.04, "net_spin_moment_mu_B": 0, "new_bonds_angstrom": {"Si66–H291": 1.48, "Si82–H290": 1.51}}, {"eV_higher": 0.15, "net_spin_moment_mu_B": 0, "new_bonds_angstrom": {"Si66–H291": 1.48, "Si69–H290": 1.48}}]}}, "charges_tried_and_not_held_with_the_passivant": {"TASK": {"+2": "a hole lay in the stack's own filled states, wholly or in part"}, "r²SCAN": {"+2": "a hole lay in the stack's own filled states, wholly or in part", "−3": "an electron lay in the stack's own empty states, wholly or in part"}}, "run_times": ["r²SCAN relaxation in our DFT code, 64 runs (288 to 290 atoms): 127 to 3,542 s each on 16 vCPUs (AMD EPYC, Intel Xeon).", "search of the defect's forms with the learned potential PET-MAD, 6 runs (288 to 290 atoms): 309 to 848 s each on 16 vCPUs (AMD EPYC, Intel Xeon).", "r²SCAN single point with a search for lower states in our DFT code, 4 runs (289 to 290 atoms): 184 to 279 s each on 32 vCPUs (AMD EPYC).", "r²SCAN rough single points on the proposed forms in our DFT code, 17 runs (288 to 290 atoms): 38 to 535 s each on 16 vCPUs (AMD EPYC, AMD EPYC 9R45, Intel Xeon, Intel Xeon 6975P-C, Intel Xeon Platinum 8488C).", "r²SCAN relaxation in our DFT code, 90 runs (288 to 290 atoms): 15 to 70 s each on one H100.", "relaxations with a learned potential, and not DFT, 23 runs (288 to 290 atoms): 5 to 14 s each on one shared H100.", "r²SCAN single point with a search for lower states in our DFT code, 13 runs (288 to 290 atoms): 19 to 78 s each on one H100.", "HSE06 relaxation in our DFT code, 4 runs (289 to 290 atoms): 290 to 1,132 s each on 32 vCPUs (AMD EPYC).", "HSE06 single point with a search for lower states in our DFT code, 11 runs (288 to 290 atoms): 66 to 124 s each on one H100.", "HSE06 relaxation in our DFT code, 21 runs (288 to 290 atoms): 24 to 80 s each on one H100.", "HISS single point with a search for lower states in our DFT code, 9 runs (288 to 290 atoms): 80 to 109 s each on one H100.", "HISS single point with a search for lower states in our DFT code (289 atoms): 100 s on one H200.", "TASK single point with a search for lower states in our DFT code, 9 runs (288 to 290 atoms): 20 to 49 s each on one H100.", "TASK single point with a search for lower states in our DFT code (289 atoms): 215 s on 32 vCPUs (AMD EPYC).", "r²SCAN displacements of hydrogen in our DFT code (290 atoms): 2,631 s on 16 vCPUs (AMD EPYC 9755).", "HSE06 relaxation in our DFT code, 3 runs (290 atoms): 27 to 62 s each on one H200.", "HSE06 single point with a search for lower states in our DFT code, 3 runs (290 atoms): 68 to 81 s each on one H200."]}